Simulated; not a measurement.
{"formula": "Cs2Pt3Po4", "space_group": "Fmmm", "property": "relaxed structure and formation energy", "method": {"name": "r²SCAN+rVV10", "program": "our DFT code", "known_error": "On compounds with a large volume per atom in our tests, it missed measured formation enthalpies by 0.06 eV per atom and volumes by 1.7% on average."}, "notes": ["A learned potential took the relaxation's first steps, and DFT finished it. No distortion of lower symmetry was looked for, except any that an order of spins or orbitals brings, so the crystal may be unstable against one.", "The values with spin–orbit coupling rest on a further run, with no atom moved. All the others leave it out. In our tests on six compounds, our DFT code and VASP differed by 0.01 eV per atom on average in the coupling's effect on the formation energy.", "The hull is built from a list of measured and predicted phases of these elements, in the same method. Most of those were relaxed by a learned potential and then loosely by DFT, which in a few left the potential's cell as it was.", "In our tests the cohesive energies of 22 transition metals missed by 0.4 eV per atom on average, and a compound carries its elements' errors in proportion.", "Without spin–orbit coupling, which lowers free atoms of Tl, Pb, Bi and Po, the cohesive energy is too high.", "The density takes Po's mass number as 209.", "A label such as Pt1 counts that element's sites, in the structure's order.", "The formation energy is relative to bcc Cs, fcc Pt and simple cubic Po.", "Our list of phases has no other structure of this formula, so none was compared.", "Nearly all the compounds of Po from which the hull is built are copies of like elements' compounds, so a missing competing phase is likelier than usual.", "Polonium has no stable isotope, so this crystal is radioactive.", "Its two gaps alone don't show whether spin–orbit coupling has inverted the bands.", "Without spin–orbit coupling, the gap in r²SCAN+rVV10 of a compound of Pb, Bi or Po can be far wider than the real one, as it is in PbTe and Bi₂Te₃.", "With spin–orbit coupling a gap in r²SCAN+rVV10 is usually too narrow, unless the bands are inverted, so it needn't be nearer the real one than the gap without."], "caution": "Some of these results are doubtful; see the notes after them.", "structure": {"cell": {"a": 7.075, "b": 12.412, "c": 14.255}, "sites": [["Cs", "8i", 0, 0, 0.3679], ["Pt", "4a", 0, 0, 0], ["Pt", "8e", 0.25, 0.25, 0], ["Po", "16m", 0, 0.1661, 0.1241]], "relaxed_in": "r²SCAN+rVV10", "before_relaxation": {"source": "a guess, made by putting other elements into another crystal's structure, with its cell estimated from like compounds, by learned potentials and a fit to DFT's volumes", "space_group": "Fmmm", "cell": {"a": 7.18, "b": 12.274, "c": 15.211}, "sites": [["Cs", "8i", 0, 0, 0.3658], ["Pt", "4a", 0, 0, 0], ["Pt", "8e", 0.25, 0.25, 0], ["Po", "16m", 0, 0.1676, 0.1176]]}}, "values": {"formation_energy_eV_per_atom": -0.515, "energy_above_hull_meV_per_atom": 28, "cohesive_energy_eV_per_atom": 3.82, "band_gap_eV": 0.67, "gap_is_direct": false, "least_direct_gap_eV": 0.74, "density_g_per_cm3": 8.95, "volume_Å3_per_atom": 34.77, "magnetic_order": "none", "formation_energy_with_spin_orbit_eV_per_atom": -0.387, "band_gap_with_spin_orbit_eV": 0.48, "least_direct_gap_with_spin_orbit_eV": 0.57, "dimensions_of_bonding": 3, "is_polar": false, "nearest_neighbours_Å": {"Pt–Po": 2.71, "Cs–Cs": 3.77}, "neighbours": {"Cs": "1 Cs at 3.77 Å, 6 Pt (2 at 4.01 and 4 at 4.04 Å) and 8 Po (2 at 4.04, 4 at 4.10 and 2 at 4.15 Å)", "Pt1": "4 Po at 2.72 Å, 4 Pt at 3.57 Å and 4 Cs at 4.01 Å", "Pt2": "4 Po at 2.71 Å, 4 Pt (2 at 3.54 and 2 at 3.57 Å) and 4 Cs at 4.04 Å", "Po": "3 Pt (2 at 2.71 and 1 at 2.72 Å), 5 Po (1 at 3.54 and 4 at 4.10 to 4.15 Å) and 4 Cs (1 at 4.04, 2 at 4.10 and 1 at 4.15 Å)"}, "lowest_mixture_of_other_formulas": [{"formula": "Cs2PtPo2", "space_group": "Immm", "share_of_atoms": 0.556, "formation_energy_eV_per_atom": -0.794, "structure_is_by_analogy": true}, {"formula": "Pt3Po4", "space_group": "R-3m", "share_of_atoms": 0.389, "formation_energy_eV_per_atom": -0.264, "structure_is_by_analogy": true}, {"formula": "Pt", "share_of_atoms": 0.056}], "energy_above_that_mixture_meV_per_atom": 28}, "notes_on_the_results": {"notes": ["With a gap as narrow as this crystal's, r²SCAN+rVV10 can put the wrong valley lowest, as it does in Ge.", "The relaxed crystal is itself among the listed phases, one built by analogy with a form of Cs₂Pt₃Se₄.", "No moments survive from a start with parallel spins.", "The band gap is indirect, from a point near k = (0.67, 0, 0) to a point near k = (0.46, 0, 1). The least direct gap lies at a point near k = (0.69, 0, 0). Here k is in the reciprocal axes of the conventional cell."]}, "run_times": {"relaxation_and_ground_state": ["The learned potential PET-MAD, first guess at the structure, which DFT may not use (9 atoms): 15 s on 4 vCPUs (Intel Xeon).", "Our DFT code, r²SCAN+rVV10 single point, 4 runs (9 atoms): from 37 s (45 k-points) to 95 s (32 k-points, spin-polarised) on 4 vCPUs (Intel Xeon), summing to 4.5 min.", "Our DFT code, r²SCAN+rVV10 relaxation (9 atoms, 63 k-points, 20 steps): 1.7 min on 16 vCPUs (Intel Xeon).", "Our DFT code, r²SCAN+rVV10 single point with band energies (9 atoms, 96 k-points, bands at 97 k-points): 44 s on 16 vCPUs (Intel Xeon).", "Our DFT code, r²SCAN+rVV10 single point with band energies, 2 runs (9 atoms, 96 k-points): 61 s (bands at 26 k-points) and 64 s (bands at 19 k-points) on 4 vCPUs (Intel Xeon).", "Our DFT code, r²SCAN+rVV10+SOC single point with band energies, 2 runs (9 atoms, 45 k-points): 59 s (bands at 13 k-points) and 4.9 min (with a search for the band edges over many further k-points) on 16 vCPUs (AMD EPYC).", "Together these used 2.7 vCPU-hours."]}}